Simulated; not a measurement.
{"formula": "BaGaBi3", "space_group": "Pmn2_1", "property": "orbital make-up of the electronic states", "method": {"name": "r²SCAN+rVV10, with Löwdin's projections of the states", "program": "our DFT code", "known_error": "In our tests on 61 crystals, our DFT code and VASP agreed within 0.05 eV on a centre and 1 point on a share nine times in ten, but another choice of orbitals often changes a share by 10 to 60% of itself, and typically moves a centre by 0.1 eV, or by 0.3 for an early metal's d and 0.7 for a metal's p."}, "notes": ["Our DFT code projects the states on free atoms' orbitals, made orthogonal by Löwdin's method, and our own script averages over energy, so counts and shares are approximate.", "A shell's centre is the mean energy of the middle 80% of its filled states, over all its element's atoms, and its marks are the means around their 10% and 90% points. Its count includes its share of the bonds, so a formally empty shell has one too.", "Energies are from the Fermi level, and states are counted down to −17 eV. A shell may have gaps between its marks, so its centre is a mean and needn't be a level. Weight in a distant band can pull a mark far out, and the centre too.", "Densities of states are of both spins, and are converged to about 5%, except beside narrow peaks and in dips. Those at the Fermi level are averaged over about 0.1 eV, so beside a steep edge they take in its tail.", "The rest of the states lies in shells that aren't named, such as most elements' outer s, or in no orbital, as between the atoms. Most metals' empty p shells aren't projected on, so their neighbours' counts and shares take in part of that weight.", "The empty d shell of Ba is projected on for the shares, and not for the counts.", "The d shell of Ba is wide enough to take in part of the neighbours' states, so its weight at the Fermi level can be too high.", "These states are calculated without spin–orbit coupling, which would split Ba 5p and Bi 6p."], "structure": {"cell": {"a": 6.943, "b": 7.071, "c": 6.796}, "sites": [["Ba", "2a", 0, 0.2178, 0], ["Ga", "2a", 0, 0.6074, 0.3289], ["Bi", "2a", 0, 0.8873, 0.6178], ["Bi", "4b", 0.2489, 0.3043, 0.4875]], "relaxed_in": "r²SCAN+rVV10", "starting_structure": "a calculated one from the Alexandria database"}, "values": {"filled_shells": {"Ba 5p": {"electrons_per_atom": 6.0, "centre_eV": -14.36, "lower_mark_eV": -14.5, "upper_mark_eV": -13.9}, "Ga 4s": {"electrons_per_atom": 1.4, "centre_eV": -6.2, "lower_mark_eV": -10.4, "upper_mark_eV": -1.8}, "Ga 4p": {"electrons_per_atom": 2.1, "centre_eV": null, "lower_mark_eV": null, "upper_mark_eV": -0.9}, "Bi 6s": {"electrons_per_atom": 1.8, "centre_eV": -10.97, "lower_mark_eV": -12.3, "upper_mark_eV": -6.3}, "Bi 6p": {"electrons_per_atom": 3.4, "centre_eV": -2.67, "lower_mark_eV": -6.2, "upper_mark_eV": -0.6}}, "states_at_the_fermi_level_per_eV_per_atom": 0.51, "mean_states_per_eV_per_atom_in_ranges_from_the_fermi_level": {"−1.5 to 0 eV": 0.5, "−0.3 to 0 eV": 0.47, "0 to 0.3 eV": 0.54, "0 to 1.5 eV": 0.58}, "shares_at_the_fermi_level_percent": {"Bi 6p": 60, "Ba 5d": 16, "Ga 4p": 9, "Ga 4s": 5, "Bi 6s": 5, "the rest": 5}, "states_at_the_fermi_level_per_eV_per_atom_of_its_element": {"Ba 5d": 0.42, "Ga 4s": 0.13, "Ga 4p": 0.22, "Bi 6s": 0.042, "Bi 6p": 0.52}}, "ground_state": {"method": "r²SCAN+rVV10", "program": "our DFT code", "energy_above_hull_meV_per_atom": 144, "magnetic_order": "none"}, "notes_on_the_results": {"notes": ["Part of Ga 4p lies far down, among the s bands, which pull its lower mark down to −11.6 eV, and can pull its centre too, which comes out at −4.03 eV, so neither is given as a value.", "Within 1.5 eV of the Fermi level the density of states, per eV and atom and averaged over about 0.1 eV, is highest (0.91) at +1.05 eV. It stays above half of that from +0.53 to +1.18 eV. Within 1.5 eV of the Fermi level it is lowest (0.34) at +1.30 eV."]}, "run_times": {"this_property": ["Our DFT code, r²SCAN+rVV10 single point with density of states, 2 runs (10 atoms, 150 k-points, 10×10×10 k-mesh for the density of states): 69 to 85 s each on 16 vCPUs (AMD EPYC).", "Of these, the runs added for the analysis of the shells (methods run: r²SCAN+rVV10) used 18 vCPU-minutes.", "Of these, the runs added for the analysis of the Fermi level (methods run: r²SCAN+rVV10) used 23 vCPU-minutes.", "A calculation may also rest on runs that weren't added for it."]}}